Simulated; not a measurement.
{"formula": "Ti4Ni3Zn2", "space_group": "C2/m", "property": "Bader charges", "method": {"name": "r²SCAN, with Bader's analysis of the density", "program": "our DFT code", "known_error": "In our tests on over 100 crystals, our DFT code's and VASP's mean charges of an element differed by 0.01 e in the median, and by about 0.3 e at most, in perchlorates, where our DFT code's match a calculation with all the electrons."}, "notes": ["Sites are numbered by element in the order of the structure's list, and are given only where an element's atoms differ by 0.05 e or more.", "A Bader charge is not an oxidation state: in a salt it's usually smaller, and in an alloy it also counts how the atoms share the space.", "Our own script averages the atoms' charges, and gives any maximum of the density on a bond between two like atoms of a non-metal or metalloid to those atoms.", "Electrons between the atoms, as in an electride, count as an atom's unless the density has a maximum there.", "The remaining notes are on the crystal's structure and ground state.", "r²SCAN can give a metal moments that are too large, or that the real one lacks, and can choose the wrong order."], "structure": {"cell": {"a": 8.639, "b": 3.996, "c": 7.76, "beta": 113.16}, "sites": [["Ti", "4i", 0.0349, 0, 0.3445], ["Ti", "4i", 0.3393, 0, 0.1165], ["Ni", "2a", 0, 0, 0], ["Ni", "4i", 0.3459, 0, 0.456], ["Zn", "4i", 0.3082, 0, 0.7584]], "relaxed_in": "r²SCAN", "starting_structure": "a calculated one from the Alexandria database"}, "values": {"mean_charges_e": {"Ti": 1.12, "Ni": -1.05, "Zn": -0.66}, "charges_of_unlike_sites_e": {"Ti1": 1.17, "Ti2": 1.06, "Ni1": -1.26, "Ni2": -0.95}, "mean_basin_volumes_Å3": {"Ti": 11.0, "Ni": 15.9, "Zn": 15.6}}, "ground_state": {"method": "r²SCAN", "program": "our DFT code", "energy_above_hull_meV_per_atom": 87, "magnetic_order": "ferromagnetic"}, "run_times": {"this_property": ["Our DFT code, r²SCAN single point with Bader charges (9 atoms, 800 k-points, spin-polarised): 94 s on 16 vCPUs (Intel Xeon)."]}}